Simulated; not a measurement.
{"formula": "LaFe2P2", "space_group": "I4/mmm", "property": "thermal expansion", "method": {"name": "the quasi-harmonic approximation to first order (Grüneisen's relation), by finite displacements in r²SCAN", "program": "The DFT code for the forces and stresses, with our own scripts for the phonons and their sums", "known_error": "In our test of r²SCAN on 24 metals, mostly elements, the mean coefficient near 300 K was typically 10% from the measured one, and nine in ten were within 27%, while along an axis r²SCAN and PBEsol differed by up to 7 × 10⁻⁶/K in seven metals, and by 17 in a layered one."}, "notes": ["The phonons are frozen waves at 3 special wavevectors, in supercells of up to 20 atoms, with the crystal pulled and pushed by up to 0.8%.", "The modes and the stiffness are kept as at 0 K, so above 300 K a real crystal's coefficient usually rises further than these do.", "The full quasi-harmonic approximation, which lets the crystal soften as it swells, is no surer than the first order. Here the full approximation takes each frequency as a straight line in the strain. In our test on seven cubic crystals, a fifth to a third of its rise over the first-order value came from that simplification.", "In our test, a finer set of wavevectors typically moved the Grüneisen parameter of a group of modes by under 0.1, but by up to 0.4, and its mean frequency by up to 6%.", "The listed modes are at the volume of 0 K, and their Grüneisen parameters are for pressure from all sides. A single mode's is less sure than a group's, above all at a low frequency.", "In a metal the axes are much less sure than their mean.", "Left out are defects, melting and other changes of phase, and any anharmonicity beyond the modes' shift with strain.", "The spins are held in their order of 0 K at every temperature, so the change of volume as that order is lost, as in Invar, is left out too, as is their heat capacity.", "Heat's excitation of an ion's low-lying d or f levels isn't calculated, so where such levels are unequally filled the axes can be far off.", "In our test of r²SCAN on magnetic metals, the mean coefficient was 1% too high for Fe, 18% too high for Co, 19% too low for Ni (against values from memory), and 2.4 times the measured one for Cr, which is near its Néel point.", "A mean coefficient is over the directions, and at one temperature unless a range is named. The bulk moduli are Reuss's bound. Those at 0 and 300 K are the static lattice's at those temperatures' volumes, so they have only the softening that comes from swelling. The modes are grouped by frequency, and their Grüneisen parameters are weighted by heat capacity. Those, the thermal pressures and any compliances are at the volume of 0 K with zero-point motion, and the mean coefficient is the thermal pressure over three times the modulus there.", "Wavevectors q are in the reciprocal axes of the conventional cell.", "The remaining notes are on the crystal's structure and ground state.", "r²SCAN puts the magnetic metals Cr, Fe and Co too low in energy beside many of their compounds, so one that has been made can seem unstable, most of all where that element is among its competing phases.", "In square sheets of Fe in tetrahedra, r²SCAN gives moments that are too large, and often a gap. Real crystals with such sheets are mostly metals, with smaller moments or, as in FeSe and LiFeAs, no magnetic order.", "r²SCAN can give a metal moments that are too large, or that the real one lacks, and can choose the wrong order."], "caution": "Some of these results are doubtful; see the notes after them.", "values": {"mean_linear_expansion_at_300_K_1e-6_per_K": 11.1, "expansion_by_axis_at_300_K_1e-6_per_K": {"a": 13.5, "b": 13.5, "c": 6.2}, "thermal_pressure_by_axis_at_300_K_MPa_per_K": {"a": 3.7, "b": 3.7, "c": 2.5}, "compliances_at_0_K_per_TPa": {"S11 + S12": 6.19, "S13": -3.64, "S33": 13.1}, "mean_linear_expansion_by_temperature_1e-6_per_K": {"100 K": 6.7, "200 K": 10.0, "300 K": 11.1, "400 K": 11.5, "500 K": 11.7, "700 K": 11.9, "1000 K": 11.9, "1300 K": null}, "mean_linear_expansion_from_300_to_1000_K_1e-6_per_K": 11.8, "fully_quasi_harmonic_expansion_at_300_K_1e-6_per_K": 11.6, "electrons_part_of_expansion_1e-6_per_K": -0.1, "mean_gruneisen_parameter_at_300_K": 1.36, "mean_frequency_by_third_of_the_modes_cm-1": {"lowest": 100, "middle": 201, "highest": 344}, "gruneisen_parameter_by_third_of_the_modes": {"lowest": 1.7, "middle": 1.1, "highest": 1.3}, "part_of_mean_expansion_by_third_of_the_modes_1e-6_per_K": {"lowest": 4.8, "middle": 3.2, "highest": 3.2}, "thermal_pressure_at_300_K_MPa_per_K": 3.0, "zero_point_swelling_percent_of_volume": 0.54, "volume_at_300_K_Å3_per_atom": 17.11, "density_at_300_K_g_per_cm3": 6.07, "static_bulk_modulus_GPa": 93, "bulk_modulus_at_0_K_GPa": 91, "bulk_modulus_at_300_K_GPa": 89, "heat_capacity_at_constant_pressure_at_300_K_J_per_K_mol_atoms": 23.1, "specific_heat_at_300_K_J_per_g_K": 0.37, "electrons_part_of_heat_capacity_J_per_K_mol_atoms": 0.3, "calculated_wavevectors": [{"at": "q = (1/4, 1/4, 0)", "percent_of_zone": 25.0, "modes_as_cm-1_and_gruneisen_parameter": [[77, 2.3], [90, 1.1], [103, 1.4], [108, 1.9], [119, 1.9], [154, 0.9], [167, 0.9], [202, 0.88], [206, 1.32], [283, 0.84], [327, 1.3], [330, 1.29], [353, 1.22], [354, 1.39], [355, 1.41]]}, {"at": "q = (1/4, 1/4, 1)", "percent_of_zone": 25.0, "modes_as_cm-1_and_gruneisen_parameter": [[89, 1.8], [89, 0.6], [99, 1.8], [106, 1.4], [134, 1.7], [134, 1.3], [166, 0.9], [206, 1.27], [219, 0.94], [264, 0.88], [330, 1.28], [334, 1.27], [340, 1.34], [353, 1.39], [368, 1.36]]}, {"at": "q = (1/4, 1/4, 1/2)", "percent_of_zone": 50.0, "modes_as_cm-1_and_gruneisen_parameter": [[70, 1.5], [96, 1.2], [97, 2.1], [110, 2.1], [123, 1.7], [147, 1.8], [170, 1.36], [206, 1.21], [215, 1.01], [273, 1.01], [327, 1.38], [330, 1.28], [337, 1.47], [355, 1.33], [368, 1.28]]}]}, "structure": {"cell": {"a": 3.807, "c": 11.661}, "sites": [["La", "2a", 0, 0, 0], ["Fe", "4d", 0, 0.5, 0.25], ["P", "4e", 0, 0, 0.3578]], "relaxed_in": "r²SCAN", "starting_structure": "a calculated one from the Materials Project"}, "ground_state": {"method": "r²SCAN", "program": "dft", "energy_above_hull_meV_per_atom": 7, "magnetic_order": "antiferromagnetic"}, "notes_on_the_results": {"notes": ["The wavevectors were chosen by the learned potential PET-OMat, which gives 9.0 × 10⁻⁶/K for the mean coefficient at 300 K, on a structure that the potential relaxed and DFT didn't. In our tests such a set typically missed a denser one's mean coefficient by 1%, and one time in ten by 4%, and an axis by three times as much.", "By 1300 K its length along an axis has changed by over 1.7%, beyond which this first-order theory isn't trusted. At face value, and if the crystal stays solid, its mean coefficient is 11.9 × 10⁻⁶/K at 1300 K, which isn't counted as a result.", "No mode at these wavevectors has a negative Grüneisen parameter.", "In DFT the crystal has no imaginary mode at the wavevectors that were calculated for these numbers, near the volume that zero-point motion gives it. The electrons are smeared by 0.25 eV, which can hide an instability that comes from states near the Fermi level. The crystal is stable throughout the zone in the learned potential PET-OMat, on a structure that the potential relaxed and DFT didn't.", "A separate calculation of its harmonic spectrum, by frozen waves, found no imaginary mode at its own wavevectors.", "The remaining notes are on the crystal's structure and ground state.", "In its magnetic order, a distortion strains the crystal by up to 1.5%, which is averaged out in the structure that is given."]}, "run_times": {"this_property": ["The learned potential PET-OMat, relaxation, and quasi-harmonic phonons in supercells (5-atom unit cell): 47 s on 4 vCPUs (AMD EPYC).", "r²SCAN single point, 58 runs (spin-polarised): from 8 s (10 atoms, 640 k-points) to 2.2 min (20 atoms, 90 k-points) on 16 vCPUs, summing to 62 min.", "Together these used 17 vCPU-hours."]}}